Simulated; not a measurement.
{"formula": "LiTaO3", "space_group": "R-3c", "property": "Raman spectrum", "method": {"name": "harmonic modes at Γ, from force constants, Born charges and Raman tensors by perturbation theory in r²SCAN, with Placzek's formula for a powder's areas at 532 nm and 300 K, off resonance", "program": "Our DFT code, with our own scripts for the modes, their symmetries and their areas", "known_error": "In our tests on 40 insulators, half of 110 measured Raman lines were met within 1.4%, and nine in ten within 7%; none of those crystals had an imaginary mode at Γ."}, "notes": ["Strongest means of largest area. Widths aren't calculated, and a narrow line may stand taller.", "Only a few kinds of bond are examined in naming a mode's motion, so it may also stretch others.", "The values leave out spin–orbit coupling.", "The remaining notes are on the crystal's structure and ground state.", "In a wide-gap oxide of Ti, V, Nb, Ta, Mo or W, the gap in r²SCAN is typically 0 to 15% below the measured edge of absorption, by our tests."], "caution": "Some of these results are doubtful; see the notes after them.", "structure": {"cell": {"a": 5.181, "c": 13.685}, "sites": [["Li", "6a", 0, 0, 0.25], ["Ta", "6b", 0, 0, 0], ["O", "18e", 0.379, 0, 0.25]], "relaxed_in": "r²SCAN", "starting_structure": "a calculated one from the Open Quantum Materials Database"}, "values": {"lines_allowed_by_symmetry": 5, "strongest_line_cm-1": null, "strongest_line_percent_of_area": null, "strongest_line_efficiency_1e-9_per_cm_per_sr": null, "total_efficiency_1e-9_per_cm_per_sr": null, "lines": [{"frequency_cm-1": 192, "symmetry": "Eg", "area_percent_of_strongest": null, "kinetic_energy_and_motion": "O 94%"}, {"frequency_cm-1": 396, "symmetry": "A1g", "area_percent_of_strongest": null, "kinetic_energy_and_motion": "O 100%"}, {"frequency_cm-1": 432, "symmetry": "Eg", "area_percent_of_strongest": null, "kinetic_energy_and_motion": "Li 82%, O 18%; stretches Li–O"}, {"frequency_cm-1": 497, "symmetry": "Eg", "area_percent_of_strongest": null, "kinetic_energy_and_motion": "O 88%; stretches Li–O"}, {"frequency_cm-1": 632, "symmetry": "Eg", "area_percent_of_strongest": null, "kinetic_energy_and_motion": "O 100%; stretches Ta–O"}], "optical_modes_by_where_symmetry_allows_them": {"Raman": "A1g + 4Eg", "infrared": "3A2u + 5Eu", "neither Raman nor infrared": "2A1u + 3A2g"}, "mean_electronic_permittivity": 4.9}, "measured": ["Measured on LiTaO3 (R3c): electronic permittivity 4.53 (single crystal, along c, 300 K, infrared reflectivity fit).", "Measured on LiTaO3 (R3c): electronic permittivity 4.497 (single crystal, in the basal plane, 300 K, polarized infrared reflectivity)."], "ground_state": {"method": "r²SCAN", "program": "our DFT code", "energy_above_hull_meV_per_atom": 17, "magnetic_order": "none"}, "repeats": [{"of": "the Raman spectrum", "report": ["Where the record gives no value, any figure that this repeat has for it isn't a value either.", "The force constants were calculated again, by displacements in VASP with r²SCAN, on the first calculation's structure, with no atom relaxed again. The highest mode lies at 924 cm⁻¹. The lowest lies at 173i."]}], "notes_on_the_results": {"notes": ["By the unsettled areas, the line of largest area, at 396 cm⁻¹ and of symmetry A1g, has an efficiency of 134 × 10⁻⁹ per cm and steradian, and 34% of the area of all the lines. Together, they have 390 × 10⁻⁹ per cm and steradian.", "The line at 497 cm⁻¹ is 74% as strong as the strongest, so the calculation's error could make them change places.", "No strongest line or area counts as a value, since the structure is unstable as calculated.", "In the vibration at 396 cm⁻¹, with the largest move of an atom taken as 0.1 Å, the first-order changes of length include +0.10 Å for Li–O (1.96 Å long) and −0.03 Å for Ta–O (1.98 Å long).", "An imaginary frequency means that in r²SCAN the crystal would distort along that vibration. Moving the atoms along the vibration at 173i cm⁻¹ would lower the space group to R3c.", "An imaginary mode, A2u at 173i cm⁻¹, isn't Raman-active, and so isn't among the lines.", "Its harmonic spectrum, by frozen waves, has a mode of 172i cm⁻¹ at Γ, so the crystal may distort at 0 K, and all of this is for the undistorted structure.", "The remaining notes are on the crystal's structure and ground state.", "The crystal lies 17 meV per atom above another structure of this formula, a measured one (COD 2101846) in space group R3c."]}, "run_times": {"this_property": ["Our DFT code, r²SCAN DFPT Γ-point phonons, permittivity and Born charges with their ground state (10 atoms, 108 k-points, further k-points of its own for the field's response): 18 s on 16 vCPUs (AMD EPYC).", "Our DFT code, r²SCAN DFPT Raman tensors and χ⁽²⁾ with their ground state (10 atoms, 3×3×3 k-mesh, 5×5×5 k-mesh for the density and further k-points of its own for the field's response): 25 s on 16 vCPUs (Intel Xeon).", "Together these used 11 vCPU-minutes."]}}